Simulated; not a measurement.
{"formula": "Rb3P6N11", "space_group": "P4_132", "property": "lattice thermal conductivity", "of": {"temperature_K": 300}, "method": {"name": "the phonons' Boltzmann equation with three-phonon, four-phonon and isotope scattering, and wave-like tunnelling between branches, on forces from r²SCAN", "program": "The DFT code, phono3py 4.13 and FourPhonon 1.3, with our own scripts for the force constants", "known_error": "In our test of r²SCAN near 300 K on 44 crystals that are bonded in three dimensions, it lay typically 13% above single crystals' measured values and 50% above polycrystals', and one in ten was off by a factor of 2."}, "notes": ["The crystal is taken as perfectly ordered, and any mixing of its elements on one kind of site, as in a solid solution, would usually lower the conductivity, and greatly if their masses differ widely.", "The conductivity is a mean over directions, for the perfect lattice as it is at 0 K, whether or not that survives to this temperature.", "The force constants were fitted to the forces in 18 randomly displaced supercells, with Born charges found by perturbation theory with r²SCAN.", "The strongest bonds set the cubic forces' share, which says little of a loosely held atom.", "The carriers' medians are weighted by the heat that each mode carries, and that of the free path needn't be the product of the other two. These medians follow whichever modes still carry the heat, so more scattering can raise them.", "Branches are counted from the lowest at each wavevector.", "The phonons' mesh has 125 wavevectors, and a listed mode's share of the heat is that of all its equivalent wavevectors together. The modes nearest Γ also stand for the longer waves that the mesh misses, so their shares, and those of the lowest frequencies, depend on the mesh.", "Tunnelling between branches is in the conductivity, and is left out of the shares of the heat and of the medians.", "An element's sites are numbered in the order in which the structure lists them.", "Wavevectors q are in the reciprocal axes of the conventional cell.", "The remaining notes are on the crystal's structure and ground state.", "The gap in r²SCAN is typically 20 to 30% too narrow, by our tests."], "structure": {"cell": {"a": 10.525}, "sites": [["Rb", "4a", 0.375, 0.375, 0.375], ["Rb", "8c", 0.7619, 0.7619, 0.7619], ["P", "24e", 0.0405, 0.8206, 0.5475], ["N", "8c", 0.1994, 0.1994, 0.1994], ["N", "12d", 0.125, 0.1914, 0.4414], ["N", "24e", 0.0109, 0.3466, 0.2767]], "relaxed_in": "r²SCAN", "starting_structure": "a calculated one from the Materials Project"}, "values": {"conductivity_W_per_m_K": 2.5, "isotopically_pure_conductivity_W_per_m_K": 2.5, "conductivity_in_100_nm_grains_W_per_m_K": 1.9, "frequency_below_which_heat_is_carried_in_100_nm_grains_cm-1": {"50%": 169, "90%": 556}, "percent_of_heat_by_the_lowest_three_branches_in_100_nm_grains": 25, "lattice_thermal_diffusivity_mm2_per_s": 1.5, "isochoric_heat_capacity_MJ_per_m3_K": 1.7, "heat_carriers": {"median_free_path_nm": 9.6, "median_speed_km_per_s": 2.5, "median_lifetime_ps": 12, "percent_of_heat_capacity_that_carries_half_the_heat": 1.8}, "frequency_below_which_heat_is_carried_cm-1": {"50%": 56, "90%": 474}, "percent_of_heat_by_frequency_cm-1": {"0 to 100": 57, "100 to 200": 12, "200 to 300": 9, "300 to 400": 9, "400 to 500": 4, "500 to 600": 2, "600 to 700": 3, "over 700": 4}, "percent_of_heat_by_branch": {"1": 19, "2": 17, "3": 10, "4": 0, "5": 0, "6": 0, "7 to 240": 54}, "modes_that_carry_the_most_heat": [{"branch": 1, "at": "q = (1/5, 0, 0)", "equivalent_wavevectors": 6, "frequency_cm-1": 25, "speed_km_per_s": 3.5, "lifetime_ps": 63, "percent_of_heat": 12.4}, {"branch": 2, "at": "q = (1/5, 0, 0)", "equivalent_wavevectors": 6, "frequency_cm-1": 27, "speed_km_per_s": 3.8, "lifetime_ps": 52, "percent_of_heat": 12.1}, {"branch": 3, "at": "q = (1/5, 0, 0)", "equivalent_wavevectors": 6, "frequency_cm-1": 37, "speed_km_per_s": 4.4, "lifetime_ps": 34, "percent_of_heat": 10.2}, {"branch": 1, "at": "q = (1/5, 1/5, 0)", "equivalent_wavevectors": 12, "frequency_cm-1": 32, "speed_km_per_s": 2.6, "lifetime_ps": 18, "percent_of_heat": 3.2}, {"branch": 2, "at": "q = (1/5, 1/5, 0)", "equivalent_wavevectors": 12, "frequency_cm-1": 33, "speed_km_per_s": 2.5, "lifetime_ps": 15, "percent_of_heat": 2.5}, {"branch": 1, "at": "q = (1/5, 1/5, 1/5)", "equivalent_wavevectors": 8, "frequency_cm-1": 39, "speed_km_per_s": 2.1, "lifetime_ps": 20, "percent_of_heat": 1.5}, {"branch": 2, "at": "q = (1/5, 1/5, 1/5)", "equivalent_wavevectors": 8, "frequency_cm-1": 39, "speed_km_per_s": 2.1, "lifetime_ps": 13, "percent_of_heat": 1.0}, {"branch": 1, "at": "q = (2/5, 1/5, 0)", "equivalent_wavevectors": 24, "frequency_cm-1": 42, "speed_km_per_s": 1.1, "lifetime_ps": 20, "percent_of_heat": 1.0}], "heat_capacity_weighted_anharmonic_linewidth_percent_of_frequency": 0.9, "cubic_forces_at_classical_thermal_displacements_percent_of_harmonic": 12, "four_phonon_percent_of_heat_carrying_phonons_scattering": 6, "tunnelling_percent_of_conductivity": 21}, "ground_state": {"method": "r²SCAN", "program": "dft", "energy_above_hull_meV_per_atom": 0, "magnetic_order": "none"}, "notes_on_the_results": {"notes": ["The conductivity would be 6% higher without four-phonon scattering, and unchanged in the relaxation-time approximation.", "Our own correction for the longest sound waves, which phono3py's mesh samples poorly, gives 13% of the conductivity.", "The grains' walls are taken to scatter every phonon. The conductivity in grains includes 0.54 W/(m K) of tunnelling, which was calculated again with the walls' scattering added to the modes' widths.", "Tunnelling isn't calculated again for the mean values without four-phonon scattering and with one isotope of each element, but is held at 0.54 W/(m K).", "By the fitted force constants, the lowest optical mode at Γ is 46 cm⁻¹, with 100% of its kinetic energy on Rb (90% on Rb1); and the lowest mode of the waves that double the cell, at X, is 44 cm⁻¹, moving the atoms mostly across the wavevector, with 91% of its kinetic energy on Rb (75% on Rb1 and 16% on Rb2). A mode can be low because its atoms are heavy, so these shares needn't show which atom is held most loosely.", "A separate calculation of its harmonic spectrum, by frozen waves, found no imaginary mode at its own wavevectors."]}, "run_times": {"this_property": ["Drawing of randomly displaced supercells: 6 s on 4 vCPUs (Intel Xeon).", "r²SCAN single point, 22 runs: from 23 s (240 atoms, 2 k-points) to 88 s (400 atoms, 2 k-points) on 16 vCPUs, summing to 18 min.", "r²SCAN DFPT permittivity and Born charges with their ground state (80 atoms, 3×3×3 k-mesh, further k-points of its own for the field's response): 49 s on 16 vCPUs (AMD EPYC).", "phono3py and FourPhonon, phonon Boltzmann transport with three-phonon scattering and randomly sampled four-phonon processes, after a fit of force constants to given forces (80 atoms, 125 three-phonon q-points): 13 min on 16 vCPUs (Intel Xeon).", "Together these used 8.6 vCPU-hours."]}}